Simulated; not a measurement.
{"formula": "Ba2SrAs2", "space_group": "P2_1/c", "property": "effective masses", "method": {"name": "r²SCAN+rVV10 without spin–orbit coupling or phonons, as the bare bands' conductivity masses, averaged over each edge's carriers at 300 K", "program": "The DFT code and BoltzTraP2 26.3.1", "known_error": "In our tests against HSE06 with spin–orbit coupling, r²SCAN's mean masses were 8% off for the electrons of 12 semiconductors and 13% off for the holes of nine, which were mostly too light."}, "notes": ["A carrier's mass is the harmonic mean over directions.", "The distance to the next band is the least at one k-point, among the states within 0.1 eV of the edge.", "Coordinates of k are in the reciprocal axes of the conventional cell.", "The remaining notes are on the crystal's structure and ground state.", "The gap in r²SCAN+rVV10 is typically 20 to 30% too narrow, by our tests."], "caution": "Some of these results are doubtful; see the notes after them.", "structure": {"cell": {"a": 10.569, "b": 8.391, "c": 8.432, "beta": 84.67}, "sites": [["Ba", "4e", 0.0725, 0.2246, 0.4692], ["Ba", "4e", 0.3047, 0.6908, 0.5372], ["Sr", "4e", 0.3799, 0.1133, 0.6658], ["As", "4e", 0.1257, 0.5596, 0.2636], ["As", "4e", 0.372, 0.0625, 0.3067]], "relaxed_in": "r²SCAN+rVV10", "starting_structure": "a calculated one from the Alexandria database"}, "values": {"electron_mass_mₑ": 1.1, "electron_masses_by_direction_mₑ": {"along b": 0.86, "at 11° from c": 1.3, "at 11° from the normal to the bc plane": 1.5}, "electron_density_of_states_mass_mₑ": 1.9, "effective_density_of_conduction_states_at_300_K_per_cm3": 6.5e+19, "conduction_bottom_at": "zone-boundary point k = (0, 0.5, 0)", "distance_to_the_next_conduction_band_eV": 0.0, "hole_mass_mₑ": 1.8, "hole_masses_by_direction_mₑ": {"at 11° from the normal to the ab plane": 1.1, "along b": 1.6, "at 11° from a": 6.1}, "hole_density_of_states_mass_mₑ": 1.9, "effective_density_of_valence_states_at_300_K_per_cm3": 6.8e+19, "valence_top_at": "zone-boundary point k = (0.5, 0, 0)", "distance_to_the_next_valence_band_eV": 0.06}, "ground_state": {"method": "r²SCAN+rVV10", "program": "dft", "energy_above_hull_meV_per_atom": 38, "magnetic_order": "none"}, "notes_on_the_results": {"notes": ["Two bands meet at the conduction bottom, to within 5 meV.", "HSE06 puts the conduction bottom at Γ, so the electrons' masses may differ from these.", "The remaining notes are on the crystal's structure and ground state.", "The crystal's relaxation moved far from the starting structure."]}, "run_times": {"this_property": ["r²SCAN+rVV10 single point with band energies, 6 runs (20 atoms, 18 k-points): from 15 s (bands at 26 k-points) to 83 s (bands at 320 k-points) on 16 vCPUs (AMD EPYC), summing to 5.0 min.", "r²SCAN+rVV10 single point with band energies (20 atoms, 18 k-points, bands at 1 k-point): 20 s on 4 vCPUs (AMD EPYC).", "BoltzTraP2, band interpolation and Boltzmann transport (20 atoms, 16 bands, 548 irreducible k-points): 17 s on 4 vCPUs (AMD EPYC).", "Together these used 82 vCPU-minutes."]}}